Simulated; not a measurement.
{"series": "Hyperfine couplings: added H atoms in amorphous In–Ga–Zn oxides with In:Ga = 2:1", "what_changes": "Zn's share of the cations, and the rate of cooling where the members' names differ in it", "about": "These values are gathered from the members' own records, and the series may have further members that aren't given here. A pair of members is compared in the methods that have both. The methods disagree on it if two put it in opposite orders, each by more than any stated margin, and it's otherwise too close to tell if one is within that margin. Signs are counted likewise. A percentage is null where the mean size is within the margin. Agreement between methods doesn't show that they're right.", "quantities": [{"quantity": "the mean over a film of the standard deviation of the whole ESR pattern at charge 0 (with a neutral H atom or a hole on O), in mT", "methods_and_checks": ["Plane-wave PAW DFT in VASP 6.6.1, with the potentials In_d, Ga_d_GW, Zn, O and H, at 450 eV, in a periodic amorphous cell of about 72 metal atoms, made self-consistent at the one k-point (¼, ¼, ¼). Each run begins with a rough one in PBEsol, which in a charged cell gives a BRMIX warning, as it starts from neutral atoms. Every run is a single point at a structure that r²SCAN relaxed in our DFT code, in a cell that a learned potential had quenched. A defect's structure is a minimum from a search about one site. It needn't be the lowest there, nor its charge the stable one. The cell has one defect for about 100 O, and a uniform background cancels any charge. Its O are matched to the perfect film's by the least movement, which also names any vacant site, and a distance from the defect is from the nearest of that site and its H. r²SCAN and LAK are meta-GGAs, and HSE06 is a screened hybrid. A hyperfine coupling, as ESR or ENDOR sees it, is between the cell's one unpaired electron and a nucleus, with the atoms at rest, scalar relativity and no spin–orbit coupling. It has an isotropic (Fermi contact) part and a dipolar one, and its principal values include both. The core's polarisation is included for O, and left out for the metals. The nuclear g-factors are 5.586 for ¹H, −0.758 for ¹⁷O, 1.231 for ¹¹⁵In, 1.344 for ⁶⁹Ga and 0.350 for ⁶⁷Zn, from PySCF's table. An atom's spin is that within its own sphere, so the atoms' spins add up to less than one, and H's small sphere holds only about 37% of a neutral H atom's. The spread is the share of the atoms over which the spin lies, by the participation ratio of their spins' sizes. The pattern's standard deviation is that in field of all the ESR lines together, resolved splittings included, from the couplings of all the cell's In, Ga and H, taken as those isotopes, over all directions, at a g of 2 and in a much greater field. It isn't one line's width, and where one nucleus gives most of it, ESR may see separate lines. In, Ga and Zn count as bonded to O within 2.65, 2.35 and 2.5 Å, and to H within 2.45, 2.2 and 2.25, and H to O within 1.3. Such a form is almost never the stable one, and many sites have none. Of about 2,100, 99% lay over the mean of the two neighbouring charges in HSE06, and a neutral H atom by 1.7 to 3.2 eV. In eight small radicals in r²SCAN, each element's largest principal values were on average within 3% of those of PySCF with all electrons. In another, whose spin lies in a p orbital of O, r²SCAN's isotropic part there was 50% too large, and HSE06's 4%. At a Zn with spin in its d shell, the core's term that is left out can exceed the isotropic coupling. In six defects' cells in r²SCAN, four k-points moved the largest isotropic coupling by at most 3%, though in three the gap closed, so a larger cell, which wasn't tried, might not hold the electron so. LAK's and HSE06's values are at r²SCAN's structure, and would differ at their own. No second code has repeated a film. Against the largest principal values at ten nuclei, of interstitial Zn in ZnSe, H in CaF₂, muonium in MgO and the radicals ZnH, GaO and InO, HSE06's median miss was 5%, with eight within 30%, which passes our bars of 15% and three quarters. r²SCAN's was 5%, and LAK's 6%. But the only Ga and In among them, in GaO and InO, were 46 and 68% too small in HSE06, 30 and 44% in r²SCAN, and 10 and 12% in LAK. We found no measured coupling of a vacancy, or in a film. Sites with no such form, which can be most of them, give no value. Two sites that lead to one form count once, and a quantity is over those that have it in all its methods. The methods share their atoms, so they can agree on a difference that is only the sample's scatter."], "members": [{"member": "In:Ga:Zn = 2:1:1, cooled at 10 K/ps", "note": "Over 5 values, with a standard error of about 8.5. In 2, the form relaxes to another structure in HSE06, and ionises.", "r²SCAN": 28.3, "LAK": 26.7, "HSE06": 33.7}, {"member": "In:Ga:Zn = 4:2:3, cooled at 10 K/ps", "note": "Over 4 values, with a standard error of about 1.8. In 3, the form relaxes to another structure in HSE06, and ionises.", "r²SCAN": 20.7, "LAK": 20.4, "HSE06": 21.9}, {"member": "In:Ga:Zn = 2:1:2, cooled at 10 K/ps", "note": "Over 6 values, with a standard error of about 1.2. In 6, the form relaxes to another structure in HSE06, and ionises.", "r²SCAN": 17.5, "LAK": 17.3, "HSE06": 20.2}, {"member": "In:Ga:Zn = 2:1:3, cooled at 10 K/ps", "note": "Over 4 values, with a standard error of about 2.3. In 4, the form relaxes to another structure in HSE06, and ionises.", "r²SCAN": 13.9, "LAK": 13.5, "HSE06": 16.7}], "agreement": {"margin": 12.0, "all methods": {"on_each_member's_sign": {"agree": 4, "disagree": 0}, "on_each_pair's_order": {"agree": 1, "disagree": 0, "too_close_to_tell": 5}}, "LAK against r²SCAN": {"on_each_member's_sign": {"agree": 4, "disagree": 0}, "on_each_pair's_order": {"agree": 1, "disagree": 0, "too_close_to_tell": 5}, "mean_difference": -0.625, "mean_absolute_difference_as_percent_of_the_mean_size": 3.1, "mean_absolute_difference_in_changes_between_members_as_percent_of_their_mean_size": null}, "HSE06 against r²SCAN": {"on_each_member's_sign": {"agree": 4, "disagree": 0}, "on_each_pair's_order": {"agree": 1, "disagree": 0, "too_close_to_tell": 5}, "mean_difference": 3.02, "mean_absolute_difference_as_percent_of_the_mean_size": 15.0, "mean_absolute_difference_in_changes_between_members_as_percent_of_their_mean_size": null}}}, {"quantity": "the mean over a film of ¹H's isotropic coupling at an H that isn't a hydroxyl's at charge 0 (with a neutral H atom or a hole on O), in MHz", "methods_and_checks": ["Plane-wave PAW DFT in VASP 6.6.1, with the potentials In_d, Ga_d_GW, Zn, O and H, at 450 eV, in a periodic amorphous cell of about 72 metal atoms, made self-consistent at the one k-point (¼, ¼, ¼). Each run begins with a rough one in PBEsol, which in a charged cell gives a BRMIX warning, as it starts from neutral atoms. Every run is a single point at a structure that r²SCAN relaxed in our DFT code, in a cell that a learned potential had quenched. A defect's structure is a minimum from a search about one site. It needn't be the lowest there, nor its charge the stable one. The cell has one defect for about 100 O, and a uniform background cancels any charge. Its O are matched to the perfect film's by the least movement, which also names any vacant site, and a distance from the defect is from the nearest of that site and its H. r²SCAN and LAK are meta-GGAs, and HSE06 is a screened hybrid. A hyperfine coupling, as ESR or ENDOR sees it, is between the cell's one unpaired electron and a nucleus, with the atoms at rest, scalar relativity and no spin–orbit coupling. It has an isotropic (Fermi contact) part and a dipolar one, and its principal values include both. The core's polarisation is included for O, and left out for the metals. The nuclear g-factors are 5.586 for ¹H, −0.758 for ¹⁷O, 1.231 for ¹¹⁵In, 1.344 for ⁶⁹Ga and 0.350 for ⁶⁷Zn, from PySCF's table. An atom's spin is that within its own sphere, so the atoms' spins add up to less than one, and H's small sphere holds only about 37% of a neutral H atom's. The spread is the share of the atoms over which the spin lies, by the participation ratio of their spins' sizes. The pattern's standard deviation is that in field of all the ESR lines together, resolved splittings included, from the couplings of all the cell's In, Ga and H, taken as those isotopes, over all directions, at a g of 2 and in a much greater field. It isn't one line's width, and where one nucleus gives most of it, ESR may see separate lines. In, Ga and Zn count as bonded to O within 2.65, 2.35 and 2.5 Å, and to H within 2.45, 2.2 and 2.25, and H to O within 1.3. Such a form is almost never the stable one, and many sites have none. Of about 2,100, 99% lay over the mean of the two neighbouring charges in HSE06, and a neutral H atom by 1.7 to 3.2 eV. In eight small radicals in r²SCAN, each element's largest principal values were on average within 3% of those of PySCF with all electrons. In another, whose spin lies in a p orbital of O, r²SCAN's isotropic part there was 50% too large, and HSE06's 4%. At a Zn with spin in its d shell, the core's term that is left out can exceed the isotropic coupling. In six defects' cells in r²SCAN, four k-points moved the largest isotropic coupling by at most 3%, though in three the gap closed, so a larger cell, which wasn't tried, might not hold the electron so. LAK's and HSE06's values are at r²SCAN's structure, and would differ at their own. No second code has repeated a film. Against the largest principal values at ten nuclei, of interstitial Zn in ZnSe, H in CaF₂, muonium in MgO and the radicals ZnH, GaO and InO, HSE06's median miss was 5%, with eight within 30%, which passes our bars of 15% and three quarters. r²SCAN's was 5%, and LAK's 6%. But the only Ga and In among them, in GaO and InO, were 46 and 68% too small in HSE06, 30 and 44% in r²SCAN, and 10 and 12% in LAK. We found no measured coupling of a vacancy, or in a film. Sites with no such form, which can be most of them, give no value. Two sites that lead to one form count once, and a quantity is over those that have it in all its methods. The methods share their atoms, so they can agree on a difference that is only the sample's scatter."], "members": [{"member": "In:Ga:Zn = 2:1:1, cooled at 10 K/ps", "note": "Over 5 values, with a standard error of about 91. In 2, the form relaxes to another structure in HSE06, and ionises.", "r²SCAN": 789.0, "LAK": 768.0, "HSE06": 899.0}, {"member": "In:Ga:Zn = 4:2:3, cooled at 10 K/ps", "note": "Over 4 values, with a standard error of about 87. In 3, the form relaxes to another structure in HSE06, and ionises.", "r²SCAN": 845.0, "LAK": 840.0, "HSE06": 905.0}, {"member": "In:Ga:Zn = 2:1:2, cooled at 10 K/ps", "note": "Over 6 values, with a standard error of about 65. In 6, the form relaxes to another structure in HSE06, and ionises.", "r²SCAN": 784.0, "LAK": 772.0, "HSE06": 886.0}, {"member": "In:Ga:Zn = 2:1:3, cooled at 10 K/ps", "note": "Over 4 values, with a standard error of about 117. In 4, the form relaxes to another structure in HSE06, and ionises.", "r²SCAN": 617.0, "LAK": 607.0, "HSE06": 732.0}], "agreement": {"margin": 165.0, "all methods": {"on_each_member's_sign": {"agree": 4, "disagree": 0}, "on_each_pair's_order": {"agree": 1, "disagree": 0, "too_close_to_tell": 5}}, "LAK against r²SCAN": {"on_each_member's_sign": {"agree": 4, "disagree": 0}, "on_each_pair's_order": {"agree": 1, "disagree": 0, "too_close_to_tell": 5}, "mean_difference": -12.0, "mean_absolute_difference_as_percent_of_the_mean_size": 1.6, "mean_absolute_difference_in_changes_between_members_as_percent_of_their_mean_size": null}, "HSE06 against r²SCAN": {"on_each_member's_sign": {"agree": 4, "disagree": 0}, "on_each_pair's_order": {"agree": 2, "disagree": 0, "too_close_to_tell": 4}, "mean_difference": 96.8, "mean_absolute_difference_as_percent_of_the_mean_size": 12.8, "mean_absolute_difference_in_changes_between_members_as_percent_of_their_mean_size": null}}}, {"quantity": "the mean over a film of ⁶⁷Zn's isotropic coupling at the metal with the most spin at charge 0 (with a neutral H atom or a hole on O), in MHz", "methods_and_checks": ["Plane-wave PAW DFT in VASP 6.6.1, with the potentials In_d, Ga_d_GW, Zn, O and H, at 450 eV, in a periodic amorphous cell of about 72 metal atoms, made self-consistent at the one k-point (¼, ¼, ¼). Each run begins with a rough one in PBEsol, which in a charged cell gives a BRMIX warning, as it starts from neutral atoms. Every run is a single point at a structure that r²SCAN relaxed in our DFT code, in a cell that a learned potential had quenched. A defect's structure is a minimum from a search about one site. It needn't be the lowest there, nor its charge the stable one. The cell has one defect for about 100 O, and a uniform background cancels any charge. Its O are matched to the perfect film's by the least movement, which also names any vacant site, and a distance from the defect is from the nearest of that site and its H. r²SCAN and LAK are meta-GGAs, and HSE06 is a screened hybrid. A hyperfine coupling, as ESR or ENDOR sees it, is between the cell's one unpaired electron and a nucleus, with the atoms at rest, scalar relativity and no spin–orbit coupling. It has an isotropic (Fermi contact) part and a dipolar one, and its principal values include both. The core's polarisation is included for O, and left out for the metals. The nuclear g-factors are 5.586 for ¹H, −0.758 for ¹⁷O, 1.231 for ¹¹⁵In, 1.344 for ⁶⁹Ga and 0.350 for ⁶⁷Zn, from PySCF's table. An atom's spin is that within its own sphere, so the atoms' spins add up to less than one, and H's small sphere holds only about 37% of a neutral H atom's. The spread is the share of the atoms over which the spin lies, by the participation ratio of their spins' sizes. The pattern's standard deviation is that in field of all the ESR lines together, resolved splittings included, from the couplings of all the cell's In, Ga and H, taken as those isotopes, over all directions, at a g of 2 and in a much greater field. It isn't one line's width, and where one nucleus gives most of it, ESR may see separate lines. In, Ga and Zn count as bonded to O within 2.65, 2.35 and 2.5 Å, and to H within 2.45, 2.2 and 2.25, and H to O within 1.3. Such a form is almost never the stable one, and many sites have none. Of about 2,100, 99% lay over the mean of the two neighbouring charges in HSE06, and a neutral H atom by 1.7 to 3.2 eV. In eight small radicals in r²SCAN, each element's largest principal values were on average within 3% of those of PySCF with all electrons. In another, whose spin lies in a p orbital of O, r²SCAN's isotropic part there was 50% too large, and HSE06's 4%. At a Zn with spin in its d shell, the core's term that is left out can exceed the isotropic coupling. In six defects' cells in r²SCAN, four k-points moved the largest isotropic coupling by at most 3%, though in three the gap closed, so a larger cell, which wasn't tried, might not hold the electron so. LAK's and HSE06's values are at r²SCAN's structure, and would differ at their own. No second code has repeated a film. Against the largest principal values at ten nuclei, of interstitial Zn in ZnSe, H in CaF₂, muonium in MgO and the radicals ZnH, GaO and InO, HSE06's median miss was 5%, with eight within 30%, which passes our bars of 15% and three quarters. r²SCAN's was 5%, and LAK's 6%. But the only Ga and In among them, in GaO and InO, were 46 and 68% too small in HSE06, 30 and 44% in r²SCAN, and 10 and 12% in LAK. We found no measured coupling of a vacancy, or in a film. Sites with no such form, which can be most of them, give no value. Two sites that lead to one form count once, and a quantity is over those that have it in all its methods. The methods share their atoms, so they can agree on a difference that is only the sample's scatter."], "members": [{"member": "In:Ga:Zn = 2:1:2, cooled at 10 K/ps", "note": "Over 6 values, with a standard error of about 11. In 6, the form relaxes to another structure in HSE06, and ionises.", "r²SCAN": -32.0, "LAK": -33.0, "HSE06": -30.0}, {"member": "In:Ga:Zn = 2:1:3, cooled at 10 K/ps", "note": "Over 4 values, with a standard error of about 18. In 4, the form relaxes to another structure in HSE06, and ionises.", "r²SCAN": -19.0, "LAK": -19.0, "HSE06": -23.0}], "agreement": {"margin": 25.0, "all methods": {"on_each_member's_sign": {"agree": 1, "disagree": 0, "too_close_to_tell": 1}, "on_each_pair's_order": {"agree": 0, "disagree": 0, "too_close_to_tell": 1}}, "LAK against r²SCAN": {"on_each_member's_sign": {"agree": 1, "disagree": 0, "too_close_to_tell": 1}, "on_each_pair's_order": {"agree": 0, "disagree": 0, "too_close_to_tell": 1}, "mean_difference": -0.5, "mean_absolute_difference_as_percent_of_the_mean_size": 2.0, "mean_absolute_difference_in_changes_between_members_as_percent_of_their_mean_size": null}, "HSE06 against r²SCAN": {"on_each_member's_sign": {"agree": 1, "disagree": 0, "too_close_to_tell": 1}, "on_each_pair's_order": {"agree": 0, "disagree": 0, "too_close_to_tell": 1}, "mean_difference": -1.0, "mean_absolute_difference_as_percent_of_the_mean_size": 11.8, "mean_absolute_difference_in_changes_between_members_as_percent_of_their_mean_size": null}}}]}